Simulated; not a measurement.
{"formula": "Fr2LiYbI6", "space_group": "Fm-3m", "property": "magnetic ground state among collinear orders", "method": {"name": "r²SCAN+rVV10", "program": "dft", "known_error": "On compounds of Ce, Yb and the actinides in our tests, it told rightly whether a magnet has a net moment or is an antiferromagnet in 29 of 41, and gave moments to 30 of 43 that have no magnetic order."}, "notes": ["The moments are spins alone, and a site's is that within a sphere whose radius is about 0.4 of its atom's shortest bond.", "The values with spin–orbit coupling rest on a further run, with no atom moved and the spins started along c. All the others leave it out.", "Nearly all the compounds of Fr from which the hull is built are copies of like elements' compounds, so a missing competing phase is likelier than usual.", "r²SCAN binds trivalent Yb too weakly, by about 0.6 eV for each Yb atom beyond its usual error, and divalent YbCl₂ by 0.4, in our tests against measurement. It also puts Yb's filled 4f levels too high, which narrows the gap of a compound of divalent Yb or closes it.", "r²SCAN+rVV10 can give a metal moments that are too large, or that the real one lacks, and can choose the wrong order."], "caution": "Some of these results are doubtful; see the notes after them.", "values": {"magnetic_order": "ferromagnetic", "kind_of_order_is_decided_in_this_method": false, "net_moment_μB_per_formula_unit": 0.94, "magnetisation_T": 0.026, "site_moments_μB": {"Yb": 0.65, "I": 0.03}, "spin_polarisation_at_fermi_level_percent": -60, "with_spin_orbit": {"sizes_of_spin_moments_μB": {"Yb": 0.55}, "net_spin_moment_μB_per_formula_unit": 0.72}, "without_it_on_the_same_k_points": {"sizes_of_spin_moments_μB": {"Yb": 0.65}, "net_spin_moment_μB_per_formula_unit": 0.94}, "list_of_orders_from_another_structure_or_filling": [{"order": "parallel spins", "energy_meV_per_magnetic_atom": 0}, {"order": "spins opposed in all of the Yb–Yb pairs at 8.34 Å", "energy_meV_per_magnetic_atom": 0.1}, {"order": "spins opposed in 1/3 of the Yb–Yb pairs at 8.34 Å", "energy_meV_per_magnetic_atom": 0.8}]}, "structure": {"cell": {"a": 11.854}, "sites": [["Fr", "8c", 0.25, 0.25, 0.25], ["Li", "4a", 0, 0, 0], ["Yb", "4b", 0.5, 0.5, 0.5], ["I", "24e", 0.2479, 0, 0]], "relaxed_in": "r²SCAN+rVV10", "starting_structure": "a guess, made by putting other elements into another crystal's structure, with its cell estimated from like compounds, by learned potentials and a fit to DFT's volumes"}, "ground_state": {"method": "r²SCAN+rVV10", "program": "dft", "energy_above_hull_meV_per_atom": 0}, "notes_on_the_results": {"notes": ["By their coarse meshes of k-points, the list's energies can be several meV off.", "The runs in the list of orders had another structure, spin state or filling of the orbitals than the ground state, so their energies don't measure the coupling of its spins.", "The polarisation is averaged over about 0.1 eV, and is negative since it favours the minority spin.", "The magnetic order is undecided, since the lowest states are too close to rank with confidence. One of them has opposed spins and no net moment, and the values are for another. The spins lie 8.3 Å or more apart and hardly couple, so they would be paramagnetic at all but the lowest temperatures.", "This is the lowest state found from 11 collinear starts. The list's distances and energies, per Yb, are from rougher runs with fewer k-points, on one structure close to the final one. With the two compared states relaxed and with the full k-points, the best other state lies 0.1 meV per Yb higher.", "Parallel spins gain 147 meV per Yb on leaving the crystal's symmetry, under which the electrons share a degenerate level's orbitals equally. That comes from filling some of those orbitals rather than others, together with the distortion, and mostly from the filling if the atoms hardly move.", "Spin–orbit coupling, which the search of orders leaves out, splits an f shell's levels by itself, so the real crystal may gain nothing by distorting.", "A distortion to a lower symmetry strains the crystal by up to 1.0%, which is averaged out in the structure that is given.", "The majority spin has a gap of 4.09 eV, with the Fermi level within 0.05 eV of its lower edge.", "With an open 4f shell on Yb, the crystal may really have a gap: in our tests r²SCAN left none in NaYbS₂, to which HSE06 gave 2.2 eV."]}}